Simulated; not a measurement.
{"formula": "Sc4Cu2AuZn", "space_group": "R-3m", "property": "optical response and colour of a metal", "method": {"name": "r²SCAN", "program": "dft", "known_error": "In our tests on 21 metals, its reflectance near 633 nm missed the measured one by 4 percentage points in the median, but by 19 to 28 in copper, TiN and AuAl₂, and in an earlier test by 38 in VN."}, "notes": ["The spectrum is that of independent particles, without local fields or spin–orbit coupling. The free electrons' damping isn't calculated, but taken as 0.1 eV. The transitions between bands are smeared by 0.1 eV, and their lifetimes, which would smooth peaks and dips, are left out.", "A reflectance is a flat surface's at normal incidence, and the colour is that of its mirror reflection in daylight. They and ε are means over polarisations. The film is free-standing and has that mean ε, and the sunlight is AM1.5G. The sphere is far smaller than the wavelength, and a value for a range is a mean over photon energy. The dip is the lowest clear local minimum from 390 to 750 nm, and its place is only rough.", "r²SCAN puts the filled d bands of Cu too high, so any transitions from them begin too low, in a true metal by some tenths of an eV.", "The lowest plasmon is taken as the first energy at which ε₁ rises through zero with an ε₂ under 2, or under 5 if that zero is sharp. The strongest peak of energy loss can lie far higher. Over 8 eV ε₁ often grazes zero, so the plasmon can be many eV wide, and another zero could have counted. Its energy hasn't been tested against measurement."], "structure": {"cell": {"a": 4.663, "c": 22.941}, "sites": [["Sc", "6c", 0, 0, 0.1252], ["Sc", "6c", 0, 0, 0.3756], ["Cu", "6c", 0, 0, 0.2453], ["Au", "3a", 0, 0, 0], ["Zn", "3b", 0, 0, 0.5]], "relaxed_in": "r²SCAN", "starting_structure": "a calculated one from the Alexandria database"}, "values": {"unscreened_plasma_energy_of_free_electrons_eV": 4.57, "least_unscreened_plasma_energy_over_polarisations_eV": 4.37, "polarisation_of_plasmon_and_onset": "none, as they are those of the mean ε", "lowest_plasmon_eV": 12.8, "interband_onset_eV": null, "reflectance_percent": {"450 nm": 35, "550 nm": 37, "633 nm": 45, "650 nm": 46}, "permittivity_at_633_nm": {"ε1": -1.9, "ε2": 8.6}, "dip_in_reflectance": {"wavelength_nm": 480, "reflectance_percent": 33}, "interband_ε2": {"0.5 eV": 71, "0.75 eV": 29, "1 eV": 14, "1.25 eV": 10, "1.5 eV": 11, "2 eV": 8.2, "3 eV": 8.8, "5 eV": 8.8}, "plasmonic_quality_−ε1/ε2_at_633_nm": 0.21, "colour_CIELAB": {"L*": 68, "a*": 6, "b*": 4, "C*": 7}, "sunlight_absorbed_by_an_opaque_piece_percent": 44, "daylight_through_a_10_nm_film_percent": 47, "width_of_hyperbolic_range_eV": 0.0, "absorption_of_a_small_sphere_in_water_um2_per_um3": {"400 to 700 nm": 23, "700 to 1350 nm": 9.7}, "mean_interband_ε2_from_800_to_2500_nm": 22}, "ground_state": {"method": "r²SCAN", "program": "dft", "energy_above_hull_meV_per_atom": 9, "magnetic_order": "none"}, "notes_on_the_results": {"notes": ["The free electrons' plasma energy is 4.57 eV (4.7 across c and 4.4 along c). The mean ε₁ first rises through zero at 2.17 eV, but with an ε₂ of 7.9 that is too damped to count as a plasmon. The lowest zero that is sharp, or has little loss, is the plasmon at 12.80 eV.", "Up to 8 eV, the mean ε₂ of the transitions between bands has local peaks of 9.5 at 4.0 eV and 9.5 at 5.9 eV. It is already over 1 at 0.3 eV, the lowest energy that is looked at, so no onset is given. A clear window, in which it stays under 1 just above the plasmon, is looked for only where the plasmon lies under 5 eV.", "The absorption of a small sphere of it in water has no strong, clear peak between 0.5 and 5 eV, but rises to 47 μm² per μm³ by 5 eV. The sphere's plasmon needs ε₁ near −3.5 and a small ε₂.", "From 5.42 eV to 5.56 eV, ε₁ is negative for one polarisation and positive for another, and that is the widest of several such stretches. But to count as hyperbolic it has to be larger in size than ε₂ in both, and no such range is 0.05 eV wide. Within that stretch it comes nearest at 5.48 eV, where ε is 0.14 + 8.7i across c and −0.16 + 8.6i along c."]}, "run_times": {"this_property": ["r²SCAN single point with independent-particle optics (8 atoms, 500 k-points, 121 bands, k·p interpolation between the k-points): 84 s on 4 vCPUs (AMD EPYC)."]}}